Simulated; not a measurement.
{"formula": "NiCu", "space_group": "I4_1/amd", "property": "magnetic ordering temperature, exchange couplings and magnons", "method": {"name": "r²SCAN linear response, with a classical Monte Carlo", "program": "The DFT code and UppASD 6.0.2"}, "notes": ["The spins are turned slightly, with all the electrons free to relax, and the energy is mapped on E = −Σ J e·e over pairs of unit vectors, so a positive J favours parallel spins.", "The Curie–Weiss temperature is much rougher than an ordering temperature, and can have the wrong sign where couplings compete.", "A coupling's neighbours are the number of such pairs that an atom of its first site has, on average.", "The remaining notes are on the crystal's structure and ground state.", "r²SCAN can give a metal moments that are too large, or that the real one lacks, and can choose the wrong order."], "caution": "Some of these results are doubtful; see the notes after them.", "values": {"curie_temperature_K": 178, "mean_field_temperature_K": 278, "curie_weiss_temperature_K": 278, "model_keeps_the_order": true, "magnon_bandwidth_meV": 612, "mean_spins_with_what_they_induce_μB": {"Ni": 0.52}, "chief_couplings": [{"pair": "Ni–Ni", "distance_Å": 2.48, "neighbours": 4, "J_meV": 18.4}, {"pair": "Ni–Ni", "distance_Å": 3.54, "neighbours": 4, "J_meV": -3.6}, {"pair": "Ni–Ni", "distance_Å": 4.29, "neighbours": 8, "J_meV": 0.9}, {"pair": "Ni–Ni", "distance_Å": 5.01, "neighbours": 4, "J_meV": -0.6}, {"pair": "Ni–Ni", "distance_Å": 6.55, "neighbours": 8, "J_meV": 0.5}, {"pair": "Ni–Ni", "distance_Å": 6.6, "neighbours": 16, "J_meV": 0.5}]}, "structure": {"origin_choice": 2, "cell": {"a": 3.544, "c": 6.956}, "sites": [["Ni", "4a", 0, 0.75, 0.125], ["Cu", "4b", 0, 0.25, 0.375]], "relaxed_in": "r²SCAN", "starting_structure": "a calculated one from the Alexandria database"}, "ground_state": {"method": "r²SCAN", "program": "dft", "energy_above_hull_meV_per_atom": 62, "magnetic_order": "ferromagnetic", "kind_of_order_is_decided_in_this_method": false}, "notes_on_the_results": {"notes": ["In this calculation it is a metal.", "All of one atom's couplings add up to: Ni +71.8 meV. The model fades them out between 12 and 24 Å, and each sum is of the faded ones, though the chief couplings are given whole.", "In the model this order is stable against every small turn, so no spiral, canting or other order lies lower.", "Moments this small change their size as they turn, which the model leaves out, so the temperatures may be wrong by a factor of two or more. Couplings that oppose this order cancel 35% of those that favour it. The Monte Carlo's figure is sensitive to errors in that share.", "The magnons are from linear spin-wave theory without anisotropy, and the stiffness D of ħω = Dq² is 288 meV Å², the geometric mean of three principal values that run from 170 to 800. That is an exchange stiffness A of 2.7 pJ/m. But the long waves depend too much on distant couplings for that to be given as a value. The higher magnons would be broadened by the electrons' spin flips. The model holds these small moments at a fixed size, so its magnons may be far off.", "The response is on a k-mesh of 2,025 points, with a smearing of 0.1 eV.", "A metal's distant couplings converge slowly. In our test on 142 metals of up to 16 atoms, by the force theorem, a k-mesh 1.5 times as fine, with the couplings faded out by 36 Å, changed the mean-field temperature by a median 1%. It changed those stiffnesses and magnon speeds that we would give as values by a median 3%, and one in ten by over 14%, and it reversed the order's stability against small turns in 9 of the metals.", "The remaining notes are on the crystal's structure and ground state.", "Another structure of this formula, one from the Materials Project in space group R-3m, lies 23 meV per atom below the crystal.", "The magnetic order is undecided, since the lowest states are too close to rank with confidence."]}, "run_times": {"this_property": ["r²SCAN single point (4 atoms, 400 k-points, spin-polarised, light settings): 7 s on 4 vCPUs (AMD EPYC).", "r²SCAN single point with exchange couplings (4 atoms, 2,025 k-points, spin-polarised): 8.7 min on 4 vCPUs (Intel Xeon).", "UppASD, classical Heisenberg Monte Carlo temperature scan with the model's ground state and spin waves (2 spins and 2,690 couplings per cell, supercells of some thousands of spins): 8.4 min on 4 vCPUs (AMD EPYC).", "Together these used 69 vCPU-minutes."]}}